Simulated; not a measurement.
{"material": "amorphous Tm₀.₇Sc₀.₃O₁.₅ on GaN", "family": "amorphous insulators on GaN and silicon carbide", "design": {"channel": "GaN", "host": "Tm", "guest": "Sc", "share": 0.3, "nitrogen": 0}, "what": "one periodic stack of amorphous Tm₀.₇Sc₀.₃O₁.₅ and GaN(0001), with two interfaces", "formula": "Ga120Sc12Tm28H18N120O69", "method": "Quenched from the melt with the learned potential PET-MAD, and partly relaxed in r²SCAN (our DFT code) with the channel's inner planes held. The barriers use this stack's line-up, HSE06 edges for the channel, and dielectric-dependent PBE0 edges for the vibrating glass. The channel is two mirrored halves, whose backs are capped with hydrogen and face each other across a gap.", "check_against_measurements": {"summary": "Barriers for holes were compared with 18 photoemission values from three groups, mostly of simple oxides on GaN. A change of insulator within one group's values was 0.63 eV off, against 1.03 eV for predicting no change, but among the metal oxides alone it was hardly better than predicting no change. Barriers for electrons failed the same check (1.6 eV off, no better than no change), and oxynitrides, the interface's own dipole and the other properties are unchecked.", "properties": {"barrier for holes": {"bar": "missed, with an error in a change of 0.63 eV, where 0.5 was allowed and predicting no change gives 1.03", "least_change_taken_as_resolved": "0.65 eV"}}, "failed": {"barrier for electrons": "an error in a change of 1.63 eV, against a bar of 0.50 and 1.60 for predicting no change"}}, "known_limit": "Against 12 measured cases on GaN and SiC, ten of this method's conduction edges were within about 0.8 eV, as often high as low. MgO's was about 3 eV too low, and that of an oxide of Al and Ti 1.5 eV too high. So a change in the barrier for electrons between insulators was no better than predicting none. Where our DFT code holds a lanthanide's 4f shell in the core, it uses pslibrary's PAW files with an added f projector. That projector was set by agreement with VASP, so a repeat in VASP isn't wholly independent.", "caveats": ["The learned potential treated Tm as Lu. DFT has Tm with its 4f shell in the core, so the edges leave out any 4f levels.", "By our own rule, a cell is partly crystallised if its cations' strongest Bragg peak is over half a perfect crystal's. Glassy ones have 0.15 to 0.4 of it, and some lie between.", "The hybrid's gaps of these glasses can miss those of real films by about 2 eV either way. Silica's is 9.9 eV against a measured 8.9 (Afanas'ev and Stesmans, 2000), and MgO's barriers on GaN are 2.3 eV for holes and 0.1 for electrons, against a measured 1.2 and 2.8 (Supardan and colleagues, 2019)."], "quench_ps": 13.8, "partly_crystallised": false, "strongest_bragg_peak_of_the_cations": 0.372, "barriers_ev": {"electrons": 1.369, "holes": 1.333}, "r2scan_gap_at_one_k_point_ev": 2.418, "largest_force_left_ev_angstrom": 0.084, "structure_from_learned_potential": {"lattice_angstrom": [[9.567, 5.524, 0.0], [-9.567, 5.524, 0.0], [0.0, 0.0, 44.88]], "sites_fractional": [["Ga", 0.0071, 0.5045, 0.6225], ["Ga", 0.1707, 0.838, 0.6238], ["Ga", 0.0057, 0.006, 0.6253], ["Ga", 0.1715, 0.3359, 0.6245], ["Ga", 0.3423, 0.6733, 0.6221], ["Ga", 0.3379, 0.1717, 0.6255], ["Ga", 0.5051, 0.5054, 0.626], ["Ga", 0.6736, 0.8395, 0.6254], ["Ga", 0.5075, 0.0064, 0.6256], ["Ga", 0.6711, 0.3355, 0.6255], ["Ga", 0.8382, 0.6724, 0.6243], ["Ga", 0.837, 0.1711, 0.6268], ["N", 0.1734, 0.6729, 0.6097], ["N", 0.3404, 0.0061, 0.6112], ["N", 0.1718, 0.1699, 0.6107], ["N", 0.3384, 0.5021, 0.6103], ["N", 0.5091, 0.842, 0.6104], ["N", 0.5052, 0.3375, 0.6115], ["N", 0.671, 0.6719, 0.611], ["N", 0.839, 0.0059, 0.6113], ["N", 0.6721, 0.1714, 0.611], ["N", 0.8366, 0.5035, 0.6112], ["N", 0.0032, 0.8386, 0.6103], ["N", 0.0033, 0.3341, 0.6107], ["Ga", 0.1675, 0.6677, 0.5665], ["Ga", 0.3348, 0.0012, 0.5675], ["Ga", 0.1673, 0.1668, 0.5672], ["Ga", 0.3341, 0.4996, 0.567], ["Ga", 0.5019, 0.8352, 0.567], ["Ga", 0.5007, 0.3339, 0.5677], ["Ga", 0.6669, 0.6673, 0.5674], ["Ga", 0.8341, 0.0009, 0.5677], ["Ga", 0.6676, 0.1672, 0.5675], ["Ga", 0.8331, 0.5002, 0.5673], ["Ga", 0.0002, 0.8342, 0.567], ["Ga", 0.9999, 0.3323, 0.5672], ["N", 0.0, 0.5, 0.553], ["N", 0.1667, 0.8333, 0.553], ["N", 0.0, 0.0, 0.553], ["N", 0.1667, 0.3333, 0.553], ["N", 0.3333, 0.6667, 0.553], ["N", 0.3333, 0.1667, 0.553], ["N", 0.5, 0.5, 0.553], ["N", 0.6667, 0.8333, 0.553], ["N", 0.5, 0.0, 0.553], ["N", 0.6667, 0.3333, 0.553], ["N", 0.8333, 0.6667, 0.553], ["N", 0.8333, 0.1667, 0.553], ["Ga", 0.0, 0.5, 0.5094], ["Ga", 0.1667, 0.8333, 0.5094], ["Ga", 0.0, 0.0, 0.5094], ["Ga", 0.1667, 0.3333, 0.5094], ["Ga", 0.3333, 0.6667, 0.5094], ["Ga", 0.3333, 0.1667, 0.5094], ["Ga", 0.5, 0.5, 0.5094], ["Ga", 0.6667, 0.8333, 0.5094], ["Ga", 0.5, 0.0, 0.5094], ["Ga", 0.6667, 0.3333, 0.5094], ["Ga", 0.8333, 0.6667, 0.5094], ["Ga", 0.8333, 0.1667, 0.5094], ["N", 0.1667, 0.6667, 0.4952], ["N", 0.3333, 1.0, 0.4952], ["N", 0.1667, 0.1667, 0.4952], ["N", 0.3333, 0.5, 0.4952], ["N", 0.5, 0.8333, 0.4952], ["N", 0.5, 0.3333, 0.4952], ["N", 0.6667, 0.6667, 0.4952], ["N", 0.8333, 1.0, 0.4952], ["N", 0.6667, 0.1667, 0.4952], ["N", 0.8333, 0.5, 0.4952], ["N", 0.0, 0.8333, 0.4952], ["N", 1.0, 0.3333, 0.4952], ["Ga", 0.1667, 0.6667, 0.4516], ["Ga", 0.3333, 1.0, 0.4516], ["Ga", 0.1667, 0.1667, 0.4516], ["Ga", 0.3333, 0.5, 0.4516], ["Ga", 0.5, 0.8333, 0.4516], ["Ga", 0.5, 0.3333, 0.4516], ["Ga", 0.6667, 0.6667, 0.4516], ["Ga", 0.8333, 1.0, 0.4516], ["Ga", 0.6667, 0.1667, 0.4516], ["Ga", 0.8333, 0.5, 0.4516], ["Ga", 0.0, 0.8333, 0.4516], ["Ga", 1.0, 0.3333, 0.4516], ["N", 0.0, 0.5, 0.4373], ["N", 0.1667, 0.8333, 0.4373], ["N", 0.0, 0.0, 0.4373], ["N", 0.1667, 0.3333, 0.4373], ["N", 0.3333, 0.6667, 0.4373], ["N", 0.3333, 0.1667, 0.4373], ["N", 0.5, 0.5, 0.4373], ["N", 0.6667, 0.8333, 0.4373], ["N", 0.5, 0.0, 0.4373], ["N", 0.6667, 0.3333, 0.4373], ["N", 0.8333, 0.6667, 0.4373], ["N", 0.8333, 0.1667, 0.4373], ["Ga", 0.0, 0.5, 0.3937], ["Ga", 0.1667, 0.8333, 0.3937], ["Ga", 0.0, 0.0, 0.3937], ["Ga", 0.1667, 0.3333, 0.3937], ["Ga", 0.3333, 0.6667, 0.3937], ["Ga", 0.3333, 0.1667, 0.3937], ["Ga", 0.5, 0.5, 0.3937], ["Ga", 0.6667, 0.8333, 0.3937], ["Ga", 0.5, 0.0, 0.3937], ["Ga", 0.6667, 0.3333, 0.3937], ["Ga", 0.8333, 0.6667, 0.3937], ["Ga", 0.8333, 0.1667, 0.3937], ["N", 0.1667, 0.6667, 0.3794], ["N", 0.3333, 1.0, 0.3794], ["N", 0.1667, 0.1667, 0.3794], ["N", 0.3333, 0.5, 0.3794], ["N", 0.5, 0.8333, 0.3794], ["N", 0.5, 0.3333, 0.3794], ["N", 0.6667, 0.6667, 0.3794], ["N", 0.8333, 1.0, 0.3794], ["N", 0.6667, 0.1667, 0.3794], ["N", 0.8333, 0.5, 0.3794], ["N", 0.0, 0.8333, 0.3794], ["N", 1.0, 0.3333, 0.3794], ["H", 0.3333, 1.0, 0.3567], ["H", 0.1667, 0.1667, 0.3567], ["H", 0.3333, 0.5, 0.3567], ["H", 0.5, 0.8333, 0.3567], ["H", 0.6667, 0.6667, 0.3567], ["H", 0.6667, 0.1667, 0.3567], ["H", 0.8333, 0.5, 0.3567], ["H", 0.0, 0.8333, 0.3567], ["H", 1.0, 0.3333, 0.3567], ["Ga", 0.9949, 0.496, 0.9976], ["Ga", 0.1621, 0.8286, 0.999], ["Ga", 0.0002, 0.9967, 0.9998], ["Ga", 0.1598, 0.33, 0.0001], ["Ga", 0.3259, 0.6613, 0.9978], ["Ga", 0.3291, 0.1662, 0.9996], ["Ga", 0.4898, 0.4969, 0.9999], ["Ga", 0.6643, 0.832, 0.0078], ["Ga", 0.5, 0.001, 0.9995], ["Ga", 0.6639, 0.3369, 0.9997], ["Ga", 0.8306, 0.6652, 0.9999], ["Ga", 0.8317, 0.1654, 0.0025], ["N", 0.1618, 0.6643, 0.0139], ["N", 0.3299, 0.9976, 0.013], ["N", 0.1635, 0.164, 0.0148], ["N", 0.3266, 0.4978, 0.0144], ["N", 0.4959, 0.8317, 0.0136], ["N", 0.4958, 0.3326, 0.0141], ["N", 0.6605, 0.6624, 0.0144], ["N", 0.8329, 0.9972, 0.0155], ["N", 0.6639, 0.1687, 0.0144], ["N", 0.8307, 0.4997, 0.0141], ["N", 0.9978, 0.83, 0.0143], ["N", 0.9966, 0.333, 0.0149], ["Ga", 0.1655, 0.6661, 0.0571], ["Ga", 0.3322, 0.9995, 0.0571], ["Ga", 0.1667, 0.1667, 0.0578], ["Ga", 0.3322, 0.4999, 0.0576], ["Ga", 0.4971, 0.8328, 0.0582], ["Ga", 0.4996, 0.3329, 0.0576], ["Ga", 0.6661, 0.6641, 0.0586], ["Ga", 0.8353, 0.0011, 0.0591], ["Ga", 0.6661, 0.1674, 0.0578], ["Ga", 0.8338, 0.4997, 0.0574], ["Ga", 0.0003, 0.8329, 0.0576], ["Ga", 0.0006, 0.3347, 0.0579], ["N", 0.0, 0.5, 0.0721], ["N", 0.1667, 0.8333, 0.0721], ["N", 0.0, 0.0, 0.0721], ["N", 0.1667, 0.3333, 0.0721], ["N", 0.3333, 0.6667, 0.0721], ["N", 0.3333, 0.1667, 0.0721], ["N", 0.5, 0.5, 0.0721], ["N", 0.6667, 0.8333, 0.0721], ["N", 0.5, 0.0, 0.0721], ["N", 0.6667, 0.3333, 0.0721], ["N", 0.8333, 0.6667, 0.0721], ["N", 0.8333, 0.1667, 0.0721], ["Ga", 0.0, 0.5, 0.1157], ["Ga", 0.1667, 0.8333, 0.1157], ["Ga", 0.0, 0.0, 0.1157], ["Ga", 0.1667, 0.3333, 0.1157], ["Ga", 0.3333, 0.6667, 0.1157], ["Ga", 0.3333, 0.1667, 0.1157], ["Ga", 0.5, 0.5, 0.1157], ["Ga", 0.6667, 0.8333, 0.1157], ["Ga", 0.5, 0.0, 0.1157], ["Ga", 0.6667, 0.3333, 0.1157], ["Ga", 0.8333, 0.6667, 0.1157], ["Ga", 0.8333, 0.1667, 0.1157], ["N", 0.1667, 0.6667, 0.13], ["N", 0.3333, 1.0, 0.13], ["N", 0.1667, 0.1667, 0.13], ["N", 0.3333, 0.5, 0.13], ["N", 0.5, 0.8333, 0.13], ["N", 0.5, 0.3333, 0.13], ["N", 0.6667, 0.6667, 0.13], ["N", 0.8333, 1.0, 0.13], ["N", 0.6667, 0.1667, 0.13], ["N", 0.8333, 0.5, 0.13], ["N", 0.0, 0.8333, 0.13], ["N", 1.0, 0.3333, 0.13], ["Ga", 0.1667, 0.6667, 0.1736], ["Ga", 0.3333, 1.0, 0.1736], ["Ga", 0.1667, 0.1667, 0.1736], ["Ga", 0.3333, 0.5, 0.1736], ["Ga", 0.5, 0.8333, 0.1736], ["Ga", 0.5, 0.3333, 0.1736], ["Ga", 0.6667, 0.6667, 0.1736], ["Ga", 0.8333, 1.0, 0.1736], ["Ga", 0.6667, 0.1667, 0.1736], ["Ga", 0.8333, 0.5, 0.1736], ["Ga", 0.0, 0.8333, 0.1736], ["Ga", 1.0, 0.3333, 0.1736], ["N", 0.0, 0.5, 0.1879], ["N", 0.1667, 0.8333, 0.1879], ["N", 0.0, 0.0, 0.1879], ["N", 0.1667, 0.3333, 0.1879], ["N", 0.3333, 0.6667, 0.1879], ["N", 0.3333, 0.1667, 0.1879], ["N", 0.5, 0.5, 0.1879], ["N", 0.6667, 0.8333, 0.1879], ["N", 0.5, 0.0, 0.1879], ["N", 0.6667, 0.3333, 0.1879], ["N", 0.8333, 0.6667, 0.1879], ["N", 0.8333, 0.1667, 0.1879], ["Ga", 0.0, 0.5, 0.2315], ["Ga", 0.1667, 0.8333, 0.2315], ["Ga", 0.0, 0.0, 0.2315], ["Ga", 0.1667, 0.3333, 0.2315], ["Ga", 0.3333, 0.6667, 0.2315], ["Ga", 0.3333, 0.1667, 0.2315], ["Ga", 0.5, 0.5, 0.2315], ["Ga", 0.6667, 0.8333, 0.2315], ["Ga", 0.5, 0.0, 0.2315], ["Ga", 0.6667, 0.3333, 0.2315], ["Ga", 0.8333, 0.6667, 0.2315], ["Ga", 0.8333, 0.1667, 0.2315], ["N", 0.1667, 0.6667, 0.2457], ["N", 0.3333, 1.0, 0.2457], ["N", 0.1667, 0.1667, 0.2457], ["N", 0.3333, 0.5, 0.2457], ["N", 0.5, 0.8333, 0.2457], ["N", 0.5, 0.3333, 0.2457], ["N", 0.6667, 0.6667, 0.2457], ["N", 0.8333, 1.0, 0.2457], ["N", 0.6667, 0.1667, 0.2457], ["N", 0.8333, 0.5, 0.2457], ["N", 0.0, 0.8333, 0.2457], ["N", 1.0, 0.3333, 0.2457], ["H", 0.3333, 1.0, 0.2685], ["H", 0.1667, 0.1667, 0.2685], ["H", 0.3333, 0.5, 0.2685], ["H", 0.5, 0.8333, 0.2685], ["H", 0.6667, 0.6667, 0.2685], ["H", 0.6667, 0.1667, 0.2685], ["H", 0.8333, 0.5, 0.2685], ["H", 0.0, 0.8333, 0.2685], ["H", 1.0, 0.3333, 0.2685], ["Sc", 0.0739, 0.4749, 0.8122], ["Tm", 0.6345, 0.8542, 0.7613], ["O", 0.0321, 0.7836, 0.8426], ["Tm", 0.4447, 0.9767, 0.8009], ["O", 0.148, 0.2415, 0.9027], ["Sc", 0.6824, 0.1724, 0.698], ["O", 0.7635, 0.6568, 0.8985], ["O", 0.8115, 0.6702, 0.9595], ["O", 0.2101, 0.9826, 0.8959], ["Tm", 0.5182, 0.3474, 0.6938], ["O", 0.2926, 0.73, 0.8997], ["O", 0.0306, 0.5504, 0.7729], ["Tm", 0.4631, 0.2401, 0.8707], ["O", 0.3888, 0.7794, 0.776], ["O", 0.0096, 0.6789, 0.7176], ["O", 0.8514, 0.6794, 0.6661], ["O", 0.2877, 0.9641, 0.7712], ["O", 0.5288, 0.6883, 0.7237], ["O", 0.0695, 0.3038, 0.8381], ["O", 0.5062, 0.1698, 0.7182], ["O", 0.912, 0.9891, 0.8414], ["Tm", 0.6819, 0.6765, 0.6949], ["O", 0.8454, 0.3424, 0.72], ["O", 0.1589, 0.8276, 0.9558], ["Tm", 0.9248, 0.8354, 0.8114], ["O", 0.1458, 0.3005, 0.9598], ["Tm", 0.8638, 0.5967, 0.8636], ["O", 0.4343, 0.3775, 0.7851], ["O", 0.9936, 0.4956, 0.9573], ["O", 0.1678, 0.8575, 0.664], ["Sc", 0.8494, 0.0194, 0.6924], ["Tm", 0.34, 0.01, 0.9347], ["Tm", 0.3373, 0.999, 0.6922], ["O", 0.546, 0.1866, 0.7889], ["Tm", 0.1995, 0.7618, 0.7526], ["O", 0.3109, 0.6613, 0.9581], ["Tm", 0.5962, 0.0209, 0.8727], ["O", 0.9037, 0.2771, 0.7902], ["O", 0.4737, 0.4857, 0.9588], ["Sc", 0.8377, 0.084, 0.8104], ["O", 0.1687, 0.0126, 0.7155], ["Sc", 0.874, 0.5932, 0.7556], ["O", 0.3228, 0.8188, 0.7137], ["Sc", 0.3937, 0.6506, 0.8075], ["O", 0.5278, 0.1256, 0.9024], ["O", 0.4278, 0.5267, 0.8384], ["Sc", 0.1522, 0.6477, 0.9364], ["O", 0.0222, 0.6745, 0.8995], ["Sc", 0.1801, 0.1938, 0.6934], ["O", 0.7053, 0.5188, 0.7197], ["Tm", 0.2498, 0.3033, 0.8139], ["O", 0.5147, 0.0108, 0.6676], ["Tm", 0.6439, 0.5054, 0.9342], ["O", 0.3509, 0.3191, 0.7233], ["O", 0.3637, 0.6755, 0.6625], ["O", 0.6348, 0.9652, 0.8008], ["O", 0.2828, 0.1841, 0.846], ["Sc", 0.3084, 0.3193, 0.9359], ["Tm", 0.2077, 0.8137, 0.8686], ["Tm", 0.9662, 0.8097, 0.9295], ["Tm", 0.9981, 0.3366, 0.7464], ["O", 0.0128, 0.0199, 0.6672], ["O", 0.3397, 0.1827, 0.6674], ["Sc", 0.5923, 0.5219, 0.8128], ["Tm", 0.3864, 0.4984, 0.75], ["O", 0.5313, 0.5125, 0.6665], ["Tm", 0.1938, 0.5215, 0.6845], ["O", 0.1804, 0.3403, 0.666], ["O", 0.3255, 0.1669, 0.9576], ["O", 0.6366, 0.3902, 0.8452], ["Tm", 0.383, 0.1839, 0.7606], ["O", 0.752, 0.1648, 0.8427], ["O", 0.6676, 0.35, 0.9579], ["O", 0.2398, 0.4762, 0.7892], ["O", 0.6848, 0.8459, 0.6672], ["O", 0.0231, 0.51, 0.6632], ["O", 0.7506, 0.509, 0.7906], ["O", 0.9273, 0.4517, 0.8445], ["Tm", 0.3741, 0.6267, 0.8754], ["O", 0.9837, 0.79, 0.7695], ["Tm", 0.8654, 0.5057, 0.6895], ["O", 0.4153, 0.9794, 0.8481], ["Tm", 0.7328, 0.3235, 0.8104], ["O", 0.466, 0.3712, 0.9045], ["O", 0.8605, 0.8585, 0.7156], ["Tm", 0.4995, 0.829, 0.6929], ["O", 0.5677, 0.8133, 0.8741], ["O", 0.6787, 0.9998, 0.7195], ["O", 0.6796, 0.3297, 0.6677], ["O", 0.1989, 0.4819, 0.7292], ["Sc", 0.015, 0.8401, 0.6905], ["Tm", 0.9717, 0.1343, 0.9342], ["O", 0.8206, 0.1579, 0.668], ["Tm", 0.0243, 0.9964, 0.7509], ["O", 0.5572, 0.6564, 0.7842], ["Tm", 0.7607, 0.8197, 0.8731], ["O", 0.7534, 0.6896, 0.8365], ["O", 0.8227, 0.1427, 0.9624], ["O", 0.9227, 0.9515, 0.9026], ["O", 0.2549, 0.6494, 0.839], ["O", 0.0103, 0.1605, 0.7219], ["O", 0.9928, 0.9821, 0.9594], ["Sc", 0.9239, 0.2877, 0.8662], ["O", 0.5121, 0.021, 0.9587], ["Tm", 0.103, 0.0771, 0.8733], ["Tm", 0.6915, 0.1909, 0.9383], ["O", 0.1709, 0.1509, 0.7796], ["O", 0.8488, 0.9509, 0.7798], ["O", 0.8131, 0.1685, 0.9013]]}, "structure_after_r2scan": {"lattice_angstrom": [[9.567, 5.524, 0.0], [-9.567, 5.524, 0.0], [0.0, 0.0, 44.88]], "sites_fractional": [["Ga", 0.0065, 0.5031, 0.6223], ["Ga", 0.1701, 0.8368, 0.6238], ["Ga", 0.0051, 0.0049, 0.6254], ["Ga", 0.1711, 0.3353, 0.6249], ["Ga", 0.3422, 0.6718, 0.6219], ["Ga", 0.3371, 0.1705, 0.6257], ["Ga", 0.5049, 0.5043, 0.626], ["Ga", 0.6732, 0.8381, 0.6255], ["Ga", 0.5067, 0.0049, 0.6256], ["Ga", 0.6703, 0.3339, 0.6256], ["Ga", 0.8376, 0.6712, 0.6244], ["Ga", 0.8362, 0.1696, 0.6267], ["N", 0.1733, 0.6719, 0.6097], ["N", 0.3398, 0.0051, 0.6112], ["N", 0.1714, 0.1694, 0.6109], ["N", 0.338, 0.5007, 0.6103], ["N", 0.509, 0.841, 0.6104], ["N", 0.5047, 0.3363, 0.6115], ["N", 0.6708, 0.6709, 0.6109], ["N", 0.8386, 0.0047, 0.6113], ["N", 0.6714, 0.1699, 0.611], ["N", 0.8362, 0.5024, 0.6111], ["N", 0.0028, 0.8377, 0.6104], ["N", 0.003, 0.3329, 0.6107], ["Ga", 0.1676, 0.6678, 0.5666], ["Ga", 0.3348, 0.0012, 0.5676], ["Ga", 0.1673, 0.1669, 0.5675], ["Ga", 0.334, 0.4993, 0.5671], ["Ga", 0.5021, 0.8354, 0.5671], ["Ga", 0.5006, 0.3337, 0.5679], ["Ga", 0.6669, 0.6673, 0.5675], ["Ga", 0.8341, 0.0008, 0.5678], ["Ga", 0.6675, 0.167, 0.5676], ["Ga", 0.8329, 0.5001, 0.5674], ["Ga", 0.0001, 0.8342, 0.5672], ["Ga", 1.0, 0.3321, 0.5674], ["N", 0.0, 0.5, 0.553], ["N", 0.1667, 0.8333, 0.553], ["N", 0.0, 0.0, 0.553], ["N", 0.1667, 0.3333, 0.553], ["N", 0.3333, 0.6667, 0.553], ["N", 0.3333, 0.1667, 0.553], ["N", 0.5, 0.5, 0.553], ["N", 0.6667, 0.8333, 0.553], ["N", 0.5, 0.0, 0.553], ["N", 0.6667, 0.3333, 0.553], ["N", 0.8333, 0.6667, 0.553], ["N", 0.8333, 0.1667, 0.553], ["Ga", 0.0, 0.5, 0.5094], ["Ga", 0.1667, 0.8333, 0.5094], ["Ga", 0.0, 0.0, 0.5094], ["Ga", 0.1667, 0.3333, 0.5094], ["Ga", 0.3333, 0.6667, 0.5094], ["Ga", 0.3333, 0.1667, 0.5094], ["Ga", 0.5, 0.5, 0.5094], ["Ga", 0.6667, 0.8333, 0.5094], ["Ga", 0.5, 0.0, 0.5094], ["Ga", 0.6667, 0.3333, 0.5094], ["Ga", 0.8333, 0.6667, 0.5094], ["Ga", 0.8333, 0.1667, 0.5094], ["N", 0.1667, 0.6667, 0.4952], ["N", 0.3333, 1.0, 0.4952], ["N", 0.1667, 0.1667, 0.4952], ["N", 0.3333, 0.5, 0.4952], ["N", 0.5, 0.8333, 0.4952], ["N", 0.5, 0.3333, 0.4952], ["N", 0.6667, 0.6667, 0.4952], ["N", 0.8333, 1.0, 0.4952], ["N", 0.6667, 0.1667, 0.4952], ["N", 0.8333, 0.5, 0.4952], ["N", 0.0, 0.8333, 0.4952], ["N", 1.0, 0.3333, 0.4952], ["Ga", 0.1667, 0.6667, 0.4516], ["Ga", 0.3333, 1.0, 0.4516], ["Ga", 0.1667, 0.1667, 0.4516], ["Ga", 0.3333, 0.5, 0.4516], ["Ga", 0.5, 0.8333, 0.4516], ["Ga", 0.5, 0.3333, 0.4516], ["Ga", 0.6667, 0.6667, 0.4516], ["Ga", 0.8333, 1.0, 0.4516], ["Ga", 0.6667, 0.1667, 0.4516], ["Ga", 0.8333, 0.5, 0.4516], ["Ga", 0.0, 0.8333, 0.4516], ["Ga", 1.0, 0.3333, 0.4516], ["N", 0.0, 0.5, 0.4373], ["N", 0.1667, 0.8333, 0.4373], ["N", 0.0, 0.0, 0.4373], ["N", 0.1667, 0.3333, 0.4373], ["N", 0.3333, 0.6667, 0.4373], ["N", 0.3333, 0.1667, 0.4373], ["N", 0.5, 0.5, 0.4373], ["N", 0.6667, 0.8333, 0.4373], ["N", 0.5, 0.0, 0.4373], ["N", 0.6667, 0.3333, 0.4373], ["N", 0.8333, 0.6667, 0.4373], ["N", 0.8333, 0.1667, 0.4373], ["Ga", 0.0, 0.5, 0.3937], ["Ga", 0.1667, 0.8333, 0.3937], ["Ga", 0.0, 0.0, 0.3937], ["Ga", 0.1667, 0.3333, 0.3937], ["Ga", 0.3333, 0.6667, 0.3937], ["Ga", 0.3333, 0.1667, 0.3937], ["Ga", 0.5, 0.5, 0.3937], ["Ga", 0.6667, 0.8333, 0.3937], ["Ga", 0.5, 0.0, 0.3937], ["Ga", 0.6667, 0.3333, 0.3937], ["Ga", 0.8333, 0.6667, 0.3937], ["Ga", 0.8333, 0.1667, 0.3937], ["N", 0.1667, 0.6667, 0.3794], ["N", 0.3333, 1.0, 0.3794], ["N", 0.1667, 0.1667, 0.3794], ["N", 0.3333, 0.5, 0.3794], ["N", 0.5, 0.8333, 0.3794], ["N", 0.5, 0.3333, 0.3794], ["N", 0.6667, 0.6667, 0.3794], ["N", 0.8333, 1.0, 0.3794], ["N", 0.6667, 0.1667, 0.3794], ["N", 0.8333, 0.5, 0.3794], ["N", 0.0, 0.8333, 0.3794], ["N", 1.0, 0.3333, 0.3794], ["H", 0.3333, 1.0, 0.3567], ["H", 0.1667, 0.1667, 0.3567], ["H", 0.3333, 0.5, 0.3567], ["H", 0.5, 0.8333, 0.3567], ["H", 0.6667, 0.6667, 0.3567], ["H", 0.6667, 0.1667, 0.3567], ["H", 0.8333, 0.5, 0.3567], ["H", 0.0, 0.8333, 0.3567], ["H", 1.0, 0.3333, 0.3567], ["Ga", 0.9935, 0.4939, 0.9978], ["Ga", 0.1603, 0.8265, 0.999], ["Ga", 0.9992, 0.9949, 0.9998], ["Ga", 0.1583, 0.328, 0.0], ["Ga", 0.3247, 0.6595, 0.9977], ["Ga", 0.3281, 0.165, 0.9996], ["Ga", 0.4883, 0.4952, 1.0], ["Ga", 0.6639, 0.8311, 0.0075], ["Ga", 0.4978, 0.9985, 0.9998], ["Ga", 0.6634, 0.3353, 0.9999], ["Ga", 0.8294, 0.6636, 0.0001], ["Ga", 0.8304, 0.1631, 0.0026], ["N", 0.1608, 0.6627, 0.0139], ["N", 0.3281, 0.9962, 0.0131], ["N", 0.1628, 0.1626, 0.0148], ["N", 0.3252, 0.4961, 0.0144], ["N", 0.4949, 0.8298, 0.0137], ["N", 0.495, 0.3312, 0.0141], ["N", 0.6593, 0.6611, 0.0145], ["N", 0.8326, 0.9958, 0.0157], ["N", 0.6626, 0.1667, 0.0145], ["N", 0.83, 0.4983, 0.0143], ["N", 0.9967, 0.8284, 0.0144], ["N", 0.9954, 0.331, 0.0149], ["Ga", 0.1653, 0.6659, 0.057], ["Ga", 0.3319, 0.9994, 0.0571], ["Ga", 0.1666, 0.1666, 0.0577], ["Ga", 0.3318, 0.4996, 0.0575], ["Ga", 0.497, 0.8326, 0.0581], ["Ga", 0.4993, 0.3327, 0.0575], ["Ga", 0.6659, 0.6641, 0.0585], ["Ga", 0.8353, 0.001, 0.059], ["Ga", 0.666, 0.1674, 0.0578], ["Ga", 0.8338, 0.4996, 0.0574], ["Ga", 0.0003, 0.8328, 0.0576], ["Ga", 0.0006, 0.3346, 0.0578], ["N", 0.0, 0.5, 0.0721], ["N", 0.1667, 0.8333, 0.0721], ["N", 0.0, 0.0, 0.0721], ["N", 0.1667, 0.3333, 0.0721], ["N", 0.3333, 0.6667, 0.0721], ["N", 0.3333, 0.1667, 0.0721], ["N", 0.5, 0.5, 0.0721], ["N", 0.6667, 0.8333, 0.0721], ["N", 0.5, 0.0, 0.0721], ["N", 0.6667, 0.3333, 0.0721], ["N", 0.8333, 0.6667, 0.0721], ["N", 0.8333, 0.1667, 0.0721], ["Ga", 0.0, 0.5, 0.1157], ["Ga", 0.1667, 0.8333, 0.1157], ["Ga", 0.0, 0.0, 0.1157], ["Ga", 0.1667, 0.3333, 0.1157], ["Ga", 0.3333, 0.6667, 0.1157], ["Ga", 0.3333, 0.1667, 0.1157], ["Ga", 0.5, 0.5, 0.1157], ["Ga", 0.6667, 0.8333, 0.1157], ["Ga", 0.5, 0.0, 0.1157], ["Ga", 0.6667, 0.3333, 0.1157], ["Ga", 0.8333, 0.6667, 0.1157], ["Ga", 0.8333, 0.1667, 0.1157], ["N", 0.1667, 0.6667, 0.13], ["N", 0.3333, 1.0, 0.13], ["N", 0.1667, 0.1667, 0.13], ["N", 0.3333, 0.5, 0.13], ["N", 0.5, 0.8333, 0.13], ["N", 0.5, 0.3333, 0.13], ["N", 0.6667, 0.6667, 0.13], ["N", 0.8333, 1.0, 0.13], ["N", 0.6667, 0.1667, 0.13], ["N", 0.8333, 0.5, 0.13], ["N", 0.0, 0.8333, 0.13], ["N", 1.0, 0.3333, 0.13], ["Ga", 0.1667, 0.6667, 0.1736], ["Ga", 0.3333, 1.0, 0.1736], ["Ga", 0.1667, 0.1667, 0.1736], ["Ga", 0.3333, 0.5, 0.1736], ["Ga", 0.5, 0.8333, 0.1736], ["Ga", 0.5, 0.3333, 0.1736], ["Ga", 0.6667, 0.6667, 0.1736], ["Ga", 0.8333, 1.0, 0.1736], ["Ga", 0.6667, 0.1667, 0.1736], ["Ga", 0.8333, 0.5, 0.1736], ["Ga", 0.0, 0.8333, 0.1736], ["Ga", 1.0, 0.3333, 0.1736], ["N", 0.0, 0.5, 0.1879], ["N", 0.1667, 0.8333, 0.1879], ["N", 0.0, 0.0, 0.1879], ["N", 0.1667, 0.3333, 0.1879], ["N", 0.3333, 0.6667, 0.1879], ["N", 0.3333, 0.1667, 0.1879], ["N", 0.5, 0.5, 0.1879], ["N", 0.6667, 0.8333, 0.1879], ["N", 0.5, 0.0, 0.1879], ["N", 0.6667, 0.3333, 0.1879], ["N", 0.8333, 0.6667, 0.1879], ["N", 0.8333, 0.1667, 0.1879], ["Ga", 0.0, 0.5, 0.2315], ["Ga", 0.1667, 0.8333, 0.2315], ["Ga", 0.0, 0.0, 0.2315], ["Ga", 0.1667, 0.3333, 0.2315], ["Ga", 0.3333, 0.6667, 0.2315], ["Ga", 0.3333, 0.1667, 0.2315], ["Ga", 0.5, 0.5, 0.2315], ["Ga", 0.6667, 0.8333, 0.2315], ["Ga", 0.5, 0.0, 0.2315], ["Ga", 0.6667, 0.3333, 0.2315], ["Ga", 0.8333, 0.6667, 0.2315], ["Ga", 0.8333, 0.1667, 0.2315], ["N", 0.1667, 0.6667, 0.2457], ["N", 0.3333, 1.0, 0.2457], ["N", 0.1667, 0.1667, 0.2457], ["N", 0.3333, 0.5, 0.2457], ["N", 0.5, 0.8333, 0.2457], ["N", 0.5, 0.3333, 0.2457], ["N", 0.6667, 0.6667, 0.2457], ["N", 0.8333, 1.0, 0.2457], ["N", 0.6667, 0.1667, 0.2457], ["N", 0.8333, 0.5, 0.2457], ["N", 0.0, 0.8333, 0.2457], ["N", 1.0, 0.3333, 0.2457], ["H", 0.3333, 1.0, 0.2685], ["H", 0.1667, 0.1667, 0.2685], ["H", 0.3333, 0.5, 0.2685], ["H", 0.5, 0.8333, 0.2685], ["H", 0.6667, 0.6667, 0.2685], ["H", 0.6667, 0.1667, 0.2685], ["H", 0.8333, 0.5, 0.2685], ["H", 0.0, 0.8333, 0.2685], ["H", 1.0, 0.3333, 0.2685], ["Sc", 0.0651, 0.4685, 0.812], ["Tm", 0.6301, 0.8528, 0.7621], ["O", 0.0187, 0.7716, 0.8427], ["Tm", 0.4388, 0.9737, 0.8011], ["O", 0.1399, 0.2395, 0.9021], ["Sc", 0.681, 0.1702, 0.6979], ["O", 0.759, 0.6532, 0.8997], ["O", 0.8077, 0.6644, 0.96], ["O", 0.1993, 0.9736, 0.8959], ["Tm", 0.5159, 0.3447, 0.694], ["O", 0.2828, 0.7196, 0.8996], ["O", 0.0247, 0.546, 0.7733], ["Tm", 0.4575, 0.2337, 0.8708], ["O", 0.3858, 0.7744, 0.7765], ["O", 0.0079, 0.6761, 0.7177], ["O", 0.8503, 0.6777, 0.6661], ["O", 0.2844, 0.9588, 0.77], ["O", 0.5267, 0.6869, 0.7242], ["O", 0.052, 0.2812, 0.8369], ["O", 0.5049, 0.1675, 0.7183], ["O", 0.9012, 0.9766, 0.8416], ["Tm", 0.6811, 0.6753, 0.6953], ["O", 0.845, 0.3397, 0.7196], ["O", 0.1542, 0.8226, 0.9562], ["Tm", 0.9048, 0.8176, 0.8113], ["O", 0.1407, 0.2956, 0.96], ["Tm", 0.8532, 0.586, 0.8643], ["O", 0.4292, 0.3749, 0.7848], ["O", 0.9895, 0.4897, 0.9575], ["O", 0.1664, 0.8562, 0.6639], ["Sc", 0.8486, 0.0187, 0.6924], ["Tm", 0.3329, 0.0057, 0.9345], ["Tm", 0.3347, 0.9959, 0.6928], ["O", 0.536, 0.1856, 0.7904], ["Tm", 0.1957, 0.7535, 0.7522], ["O", 0.3075, 0.6574, 0.9582], ["Tm", 0.5887, 0.0132, 0.8727], ["O", 0.8966, 0.2752, 0.7902], ["O", 0.4684, 0.481, 0.9591], ["Sc", 0.8386, 0.084, 0.8111], ["O", 0.1665, 0.011, 0.7155], ["Sc", 0.8695, 0.5889, 0.7559], ["O", 0.3193, 0.8121, 0.7131], ["Sc", 0.3853, 0.6445, 0.8083], ["O", 0.5212, 0.1198, 0.9028], ["O", 0.4156, 0.5151, 0.8384], ["Sc", 0.1473, 0.6432, 0.9366], ["O", 0.0147, 0.6666, 0.8999], ["Sc", 0.178, 0.1931, 0.6935], ["O", 0.7027, 0.5156, 0.7195], ["Tm", 0.2439, 0.2984, 0.8138], ["O", 0.5122, 0.0084, 0.6676], ["Tm", 0.639, 0.5, 0.9346], ["O", 0.3473, 0.3182, 0.7231], ["O", 0.3649, 0.6743, 0.6621], ["O", 0.6333, 0.9703, 0.8007], ["O", 0.2775, 0.1798, 0.8461], ["Sc", 0.3024, 0.3162, 0.9359], ["Tm", 0.197, 0.803, 0.8683], ["Tm", 0.9608, 0.8041, 0.9291], ["Tm", 0.9954, 0.3323, 0.7466], ["O", 0.0116, 0.0184, 0.6671], ["O", 0.338, 0.18, 0.6674], ["Sc", 0.5831, 0.5151, 0.8133], ["Tm", 0.3822, 0.4975, 0.7503], ["O", 0.5325, 0.5111, 0.6663], ["Tm", 0.1933, 0.5255, 0.6851], ["O", 0.179, 0.3414, 0.6663], ["O", 0.3216, 0.1648, 0.9577], ["O", 0.6349, 0.3849, 0.8464], ["Tm", 0.3765, 0.1801, 0.7603], ["O", 0.7465, 0.1608, 0.8432], ["O", 0.6636, 0.345, 0.9583], ["O", 0.2313, 0.4701, 0.7896], ["O", 0.6841, 0.8439, 0.6671], ["O", 0.0211, 0.5081, 0.6628], ["O", 0.7509, 0.5119, 0.7922], ["O", 0.9237, 0.4444, 0.8455], ["Tm", 0.3643, 0.6139, 0.8762], ["O", 0.9774, 0.7853, 0.7694], ["Tm", 0.8639, 0.5034, 0.6895], ["O", 0.407, 0.9729, 0.8487], ["Tm", 0.7275, 0.318, 0.8107], ["O", 0.4586, 0.3666, 0.9045], ["O", 0.8597, 0.8575, 0.7153], ["Tm", 0.4998, 0.8278, 0.6929], ["O", 0.556, 0.8034, 0.874], ["O", 0.6778, 0.9981, 0.7194], ["O", 0.6779, 0.3277, 0.6675], ["O", 0.1958, 0.4838, 0.73], ["Sc", 0.0134, 0.8382, 0.6904], ["Tm", 0.9653, 0.1278, 0.9342], ["O", 0.8187, 0.1555, 0.6677], ["Tm", 0.0198, 0.9906, 0.7511], ["O", 0.5538, 0.6551, 0.7858], ["Tm", 0.7515, 0.8132, 0.8739], ["O", 0.7384, 0.6776, 0.8384], ["O", 0.815, 0.1336, 0.9628], ["O", 0.9175, 0.9475, 0.903], ["O", 0.2451, 0.6392, 0.8396], ["O", 0.0086, 0.158, 0.7218], ["O", 0.9883, 0.9769, 0.9596], ["Sc", 0.9188, 0.2802, 0.8668], ["O", 0.5043, 0.0156, 0.9591], ["Tm", 0.0946, 0.0715, 0.8726], ["Tm", 0.6843, 0.1832, 0.9386], ["O", 0.1687, 0.1482, 0.7791], ["O", 0.8445, 0.9478, 0.7802], ["O", 0.8063, 0.1593, 0.9016]]}, "definitions": "The barrier for holes is the channel's valence edge less the insulator's, and that for electrons is the insulator's conduction edge less the channel's. By our own rule, the glass's valence edge passes over one filled level for every 20 anions, which in oxides usually puts it 0.2 to 0.7 eV under the highest, and with nitrogen can put it further. Its conduction edge passes over up to as many empty levels that are spread over fewer than ten atoms.", "run_times": ["r²SCAN and HSE06 on the channel's crystal in our DFT code (4 atoms): 11 s on 16 vCPUs (Intel Xeon).", "melt, quench and vibrations of the glass with PET-MAD, 6 runs (100 atoms): 1,256 to 1,985 s each on 4 vCPUs (AMD EPYC, Intel Xeon).", "r²SCAN relaxation of the glass in our DFT code, 6 runs (100 atoms): 142 to 377 s each on 16 vCPUs (Intel Xeon).", "levels of the glass in our DFT code, once with HSE06 and twice with dielectric-dependent PBE0, 6 runs (100 atoms): 324 to 745 s each on 16 vCPUs (Intel Xeon).", "melt and quench of the insulator on the channel with PET-MAD, 10 runs (277 atoms): 905 to 1,553 s each on 16 vCPUs (AMD EPYC, Intel Xeon).", "r²SCAN relaxation of the stack in our DFT code, 10 runs (367 atoms): 356 to 975 s each on 16 vCPUs (Intel Xeon)."]}